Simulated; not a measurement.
{"formula": "BeS", "space_group": "F-43m", "property": "the gap in a hybrid made for molecules, with unscreened exchange at long range", "method": {"name": "a long-range corrected hybrid, starting from the crystal as relaxed in r²SCAN", "program": "dft", "settings": {"hybrid": "CAM-B3LYP"}, "run_in": "CAM-B3LYP", "as_run": ["The DFT code calculated the crystal as relaxed in r²SCAN, with no atom moved, in CAM-B3LYP, which has 19% exact exchange at short range and 65% at long range, with parameters fitted to molecules."], "in_general": "CAM-B3LYP (Yanai et al., 2004) and LC-ωPBE (Vydrov and Scuseria, 2006) lack a crystal's screening. Spin–orbit coupling and zero-point motion are left out. Allowing for those, in our tests CAM-B3LYP's gaps were 1 to 3 eV too wide in semiconductors and main-group oxides, and LC-ωPBE's 4 to 5, reaching 5 and 7 with partly filled d shells. CAM-B3LYP was within about 1 eV in alkali halides and alkaline-earth fluorides. The DFT code gives the levels and the moments. Our own scripts find the band edges, taking levels between the k-mesh's points from a like hybrid of shorter range."}, "notes": ["The DFT code calculated the crystal as relaxed in r²SCAN, with no atom moved, in CAM-B3LYP, which has 19% exact exchange at short range and 65% at long range, with parameters fitted to molecules."], "structure": {"cell": {"a": 4.869}, "sites": [["Be", "4a", 0, 0, 0], ["S", "4c", 0.25, 0.25, 0.25]], "relaxed_in": "r²SCAN", "starting_structure": "a measured one from the Crystallography Open Database"}, "values": {"band_gap_by_CAM-B3LYP_in_eV": 7.12}, "notes_on_the_results": {"notes": ["Band gap (CAM-B3LYP): 7.12 eV, indirect, from Γ to X. The least direct gap is 9.91 eV, at a point near k = (0.09, 0.03, 0). r²SCAN's own gap is 3.59 eV, and its least direct gap is 6.21 eV. Here k is in the reciprocal axes of the conventional cell."]}, "run_times": {"this_calculation": ["CAM-B3LYP single point (2 atoms, 6×6×6 k-mesh): 3 s on 16 vCPUs (AMD EPYC).", "The DFT code, double-range-separated hybrid single point with band energies (2 atoms, 6×6×6 k-mesh, bands at 2 k-points): 2 s on 16 vCPUs (Intel Xeon).", "Together these used 80 vCPU-seconds."]}}